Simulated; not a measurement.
{"material": "NiGa on ZnO(000-1)", "family": "contacts to zinc oxide and gallium oxide", "design": {"semiconductor": "ZnO", "face": "(000-1)", "contact": "NiGa"}, "name": "NiGa on ZnO(000-1)", "semiconductor": "ZnO", "semiconductor_face": "(000-1)", "contact": "NiGa", "contact_structure": "CsCl type", "contact_space_group": "Pm-3m", "spin": "none, so any magnetic order is left out", "terminating_element": null, "segregated_element": null, "method": "Periodic cells of alternating semiconductor and contact, each with two interfaces and its own orientation of the contact, which takes the strain. The learned potential PET-MAD chose each cell's endings and arrangement. Our DFT code then relaxed all but the semiconductor's middle in r²SCAN (PAW, 480 eV). A barrier joins r²SCAN's Fermi level to the bulk's HSE06 band edges through the electrostatic potential in that middle, with spin–orbit coupling in the valence edge. It is the named face's, and the interface energy is the mean of that face's and the opposite one's. The interface energy is against the bulk semiconductor and the strained contact, whose strain energy is the learned potential's, at the chemical potentials given, which are in the middle of any range that is left free, and against the pure element for any added atoms. That with no reservoir has each cell at the potentials that favour it least, of those that the two crystals allow. A relaxation has settled once its forces are under 0.12 eV/Å and the next step promises under 0.03 eV, or once they are under 0.35 eV/Å and two steps have gained under 0.03 eV.", "check_against_measurements": {"summary": "This method failed its comparison with measurements on such contacts. Against published electron barriers of 28 contacts on ZnO and β-Ga₂O₃, it was 0.57 eV off (root mean square), and 0.28 eV too low on average. The difference between two contacts was 0.75 eV off, which is worse than the 0.25 eV of predicting none, as it makes barriers vary with the metal far more than measured ones do. Compounds and interface energies are unchecked. That comparison came before the search was made to favour stoichiometric faces, and a rerun of most of its cases was still worse than predicting none. The calculated gaps of ZnO and β-Ga₂O₃ are only 2.50 and 4.19 eV, against a measured 3.35 (as quoted in Allen's thesis, University of Canterbury, 2008) and 4.88 (as quoted by Mock et al., Physical Review B 96, 245205, 2017), so hole barriers are probably too low. So these values are this method's, and aren't known to be a real contact's.", "properties": {}}, "notes": ["on this polar face the barrier is rough, as the potential's slope in the semiconductor's middle is followed in a straight line to the face", "every interface is clean and at 0 K; the search lets the outer 3 to 4 Å of each crystal mix, which for a reactive metal can take up most or all of the contact, as that may be only 11 Å thick", "the search is short and can miss the lowest arrangement, and the barriers have no image lowering or band bending", "the k-mesh is shifted to leave out the zone's centre, so states at a band's very edge aren't sampled; a negative barrier means that the Fermi level lies in the band, and its size is rough", "VASP supplied the band edges' small steps from the k-mesh to the true extrema, and the spin–orbit shift", "in choosing the cells, any more or less O than a stoichiometric face has was priced at whichever end of the semiconductor's range of chemical potentials favours it least", "the search could add or remove outer atoms, so the element that meets the contact needn't be the one that usually ends this face"], "caution": "Some of these results are doubtful; see the notes after them.", "electron_barrier_eV": -0.26, "hole_barrier_eV": 2.76, "hse06_band_gap_eV": 2.5, "interface_energy_J_per_m2": 1.13, "interface_energy_with_no_reservoir_J_per_m2": 1.3, "values_are": "means over the cells", "cells_without_a_result": 0, "barrier_standard_error_eV": 0.18, "barrier_standard_error_is": "from these cells' scatter", "chemical_potentials_against_the_elements_eV": {"Zn": -1.64, "O": -1.64, "Ni": -0.36, "Ga": -0.36}, "cells": [{"contact_face": "(100)", "contact_strains_percent": [-1.5, -2.5], "area_angstrom2": 63.6, "formula": "Ga39Ni34O63Zn63", "electron_barrier_eV": -0.58, "hole_barrier_eV": 3.08, "interface_energy_J_per_m2": 1.01, "rough_electron_barrier_at_the_opposite_face_eV": 0.32, "k_mesh": [6, 2, 1], "largest_force_eV_per_angstrom": 0.071, "relaxation_settled": true, "thickest_mixed_layer_angstrom": 0.0, "contact_atoms": 73, "contact_atoms_over_3.6_angstrom_from_the_semiconductors": 56, "structure_from_the_learned_potential": {"lattice_angstrom": [[4.858, 2.805, 0.0], [-8.097, 8.415, 0.0], [-2.772, 2.109, 37.999]], "species": ["Ga", "Ga", "Ga", "Ga", "Ga", "Ga", "Ga", "Ga", "Ni", "Ni", "Ni", "Ni", "Ni", "Ni", "Ni", "Ni", "Ga", "Ga", "Ga", "Ga", "Ga", "Ga", "Ga", "Ga", "Ni", "Ni", "Zn", "Zn", "Zn", "Zn", "Zn", "Zn", "O", "O", "O", "O", "Zn", "O", "O", "O", "Zn", "Zn", "Zn", "Zn", "Zn", "Zn", "Zn", "O", "O", "O", "O", "O", "O", "O", "Zn", "Zn", "Zn", "Zn", "Zn", "Zn", "Zn", "O", "O", "O", "O", "O", "O", "O", "Zn", "Zn", "Zn", "Zn", "Zn", "Zn", "Zn", "O", "O", "O", "O", "O", "O", "O", "Zn", "Zn", "Zn", "Zn", "Zn", "Zn", "Zn", "O", "O", "O", "O", "O", "O", "O", "Zn", "Zn", "Zn", "Zn", "Zn", "Zn", "Zn", "O", "O", "O", "O", "O", "O", "O", "Zn", "Zn", "Zn", "Zn", "Zn", "Zn", "Zn", "O", "O", "O", "O", "O", "O", "O", "Zn", "Zn", "Zn", "Zn", "Zn", "Zn", "Zn", "O", "O", "O", "O", "O", "O", "O", "Zn", "Zn", "Zn", "Zn", "Zn", "Zn", "Zn", "O", "O", "O", "O", "O", "O", "O", "Ga", "Ga", "Ga", "Ga", "Ga", "Ga", "Ga", "Ni", "Ni", "Ni", "Ni", "Ni", "Ni", "Ni", "Ni", "Ga", "Ga", "Ga", "Ga", "Ga", "Ga", "Ga", "Ga", "Ni", "Ni", "Ni", "Ni", "Ni", "Ni", "Ni", "Ni", "Ga", "Ga", "Ga", "Ga", "Ga", "Ga", "Ga", "Ga", "Ni", "Ni", "Ni", "Ni", "Ni", "Ni", "Ni", "Ni"], "cartesian_positions_angstrom": [[1.54, 3.706, -16.398], [-0.892, 2.306, -16.398], [0.108, 6.156, -16.399], [-7.581, 8.256, -16.399], [-2.293, 4.769, -16.39], [-5.125, 9.674, -16.39], [-1.318, 8.602, -16.411], [-3.693, 7.231, -16.398], [-5.646, 7.738, -14.987], [-4.231, 5.285, -14.987], [-0.356, 4.191, -14.945], [3.44, 3.225, -14.945], [1.026, 1.777, -14.92], [2.04, 5.63, -14.919], [-3.216, 9.171, -14.905], [-1.774, 6.673, -14.905], [-3.777, 7.184, -13.422], [-1.198, 8.673, -13.416], [-7.564, 8.362, -13.404], [0.209, 6.118, -13.404], [-5.196, 9.717, -13.386], [-2.293, 4.688, -13.389], [1.551, 3.693, -13.316], [-0.897, 2.323, -13.318], [-3.212, 9.181, -12.25], [-1.765, 6.673, -12.251], [-1.578, 2.787, -10.872], [1.613, 2.868, -10.872], [0.05, 5.566, -10.831], [-0.024, 0.084, -10.83], [-4.96, 8.426, -10.761], [-3.29, 5.534, -10.76], [-1.611, 6.541, -10.122], [-3.249, 9.377, -10.121], [1.582, 1.002, -10.126], [-3.21, 3.694, -10.126], [-1.534, 8.476, -10.608], [3.236, 3.743, -10.11], [-0.01, 3.755, -10.109], [-4.803, 6.589, -10.054], [1.603, 0.972, -8.132], [-3.22, 3.718, -8.132], [3.236, 3.75, -8.136], [0.002, 3.744, -8.136], [-4.837, 6.564, -8.056], [-3.253, 9.373, -8.09], [-1.612, 6.532, -8.09], [-1.624, 8.419, -7.54], [-3.229, 5.596, -7.516], [-4.872, 8.441, -7.516], [0.004, 0.014, -7.518], [0.009, 5.617, -7.518], [1.621, 2.825, -7.51], [-1.607, 2.808, -7.51], [-4.864, 8.427, -5.516], [-3.234, 5.604, -5.516], [-1.621, 8.417, -5.527], [-1.615, 2.805, -5.525], [0.005, 5.609, -5.525], [-0.001, 0.011, -5.525], [1.619, 2.814, -5.525], [1.617, 0.943, -4.912], [-4.857, 6.55, -4.925], [-3.236, 9.355, -4.92], [-3.237, 3.74, -4.912], [-1.617, 6.55, -4.92], [3.24, 3.743, -4.91], [-0.0, 3.746, -4.91], [1.619, 0.935, -2.929], [-4.858, 6.545, -2.929], [-3.239, 9.35, -2.929], [-3.239, 3.74, -2.929], [-1.619, 6.545, -2.929], [3.239, 3.74, -2.929], [0.0, 3.74, -2.929], [-4.858, 8.415, -2.296], [-3.239, 5.61, -2.296], [-1.619, 8.415, -2.296], [-1.619, 2.805, -2.296], [0.0, 5.61, -2.296], [0.0, 0.0, -2.296], [1.619, 2.805, -2.296], [-4.858, 8.415, -0.316], [-3.239, 5.61, -0.316], [-1.619, 8.415, -0.316], [-1.619, 2.805, -0.316], [0.0, 5.61, -0.316], [0.0, 0.0, -0.316], [1.619, 2.805, -0.316], [1.619, 0.935, 0.316], [-4.858, 6.545, 0.316], [-3.239, 9.35, 0.316], [-3.239, 3.74, 0.316], [-1.619, 6.545, 0.316], [3.239, 3.74, 0.316], [0.0, 3.74, 0.316], [1.619, 0.935, 2.296], [-4.858, 6.545, 2.296], [-3.239, 9.35, 2.296], [-3.239, 3.74, 2.296], [-1.619, 6.545, 2.296], [3.239, 3.74, 2.296], [0.0, 3.74, 2.296], [-4.858, 8.415, 2.929], [-3.239, 5.61, 2.929], [-1.619, 8.415, 2.929], [-1.619, 2.805, 2.929], [0.0, 5.61, 2.929], [0.0, 0.0, 2.929], [1.619, 2.805, 2.929], [-4.861, 8.423, 4.895], [-3.244, 5.609, 4.884], [-1.63, 8.417, 4.888], [-1.619, 2.789, 4.888], [0.0, 5.6, 4.884], [-0.003, -0.006, 4.888], [1.628, 2.793, 4.894], [1.608, 0.925, 5.573], [-4.864, 6.548, 5.537], [-3.241, 9.353, 5.577], [-3.237, 3.737, 5.532], [-1.618, 6.543, 5.532], [3.243, 3.731, 5.577], [0.002, 3.728, 5.537], [-3.236, 3.747, 7.475], [-1.606, 6.532, 7.475], [0.007, 3.712, 7.481], [-4.873, 6.554, 7.481], [-6.523, 9.316, 7.524], [3.255, 3.725, 7.531], [-3.237, 9.36, 7.531], [0.016, 5.587, 8.131], [-3.245, 5.625, 8.13], [-4.869, 8.42, 8.163], [1.625, 2.783, 8.164], [-1.628, 2.811, 8.166], [-1.613, 8.394, 8.167], [-3.259, 11.201, 8.303], [0.082, 5.523, 10.062], [-3.262, 5.704, 10.061], [1.669, 2.761, 10.095], [-4.86, 8.458, 10.094], [-1.67, 2.889, 10.103], [-1.559, 8.309, 10.103], [-3.298, 11.173, 10.288], [0.036, 3.653, 10.773], [-4.904, 6.6, 10.772], [-3.314, 3.853, 10.767], [-1.548, 6.404, 10.767], [-6.488, 9.33, 10.844], [3.164, 3.838, 10.849], [-3.18, 9.216, 10.848], [-3.616, 4.296, 12.673], [-1.315, 5.921, 12.672], [-5.092, 6.859, 12.703], [0.164, 3.362, 12.703], [2.809, 4.382, 12.719], [-2.886, 8.638, 12.718], [-6.488, 9.331, 12.783], [-3.181, 6.392, 14.039], [-0.763, 7.775, 14.041], [-1.733, 3.845, 14.044], [0.72, 5.247, 14.038], [-6.963, 7.437, 14.22], [-0.268, 1.448, 14.22], [2.06, 2.79, 14.238], [-4.639, 8.781, 14.236], [-4.067, 10.725, 15.598], [-1.238, 5.819, 15.577], [-3.664, 4.409, 15.578], [-2.641, 8.25, 15.638], [2.599, 4.782, 15.64], [-5.059, 6.825, 15.672], [0.156, 3.402, 15.672], [-6.502, 9.32, 15.75], [-4.543, 8.778, 17.126], [2.106, 2.871, 17.126], [0.669, 5.327, 17.12], [-0.711, 7.706, 17.112], [-7.004, 7.356, 17.126], [-0.356, 1.451, 17.126], [-1.765, 3.921, 17.111], [-3.134, 6.305, 17.119], [-5.076, 6.851, 18.61], [-6.502, 9.318, 18.599], [0.171, 3.374, 18.61], [-1.234, 5.814, 18.638], [-2.636, 8.253, 18.616], [-4.062, 10.728, 18.599], [2.605, 4.785, 18.617], [-3.664, 4.413, 18.638], [-4.576, 8.796, 20.066], [2.106, 2.832, 20.066], [0.69, 5.286, 20.116], [-0.734, 7.757, 20.13], [-7.0, 7.4, 20.113], [-0.315, 1.431, 20.113], [-1.731, 3.876, 20.131], [-3.16, 6.343, 20.116]]}, "structure_relaxed_in_r2scan": {"lattice_angstrom": [[4.858, 2.805, 0.0], [-8.097, 8.415, 0.0], [-2.769, 2.111, 38.033]], "species": ["Ga", "Ga", "Ga", "Ga", "Ga", "Ga", "Ga", "Ga", "Ni", "Ni", "Ni", "Ni", "Ni", "Ni", "Ni", "Ni", "Ga", "Ga", "Ga", "Ga", "Ga", "Ga", "Ga", "Ga", "Ni", "Ni", "Zn", "Zn", "Zn", "Zn", "Zn", "Zn", "O", "O", "O", "O", "Zn", "O", "O", "O", "Zn", "Zn", "Zn", "Zn", "Zn", "Zn", "Zn", "O", "O", "O", "O", "O", "O", "O", "Zn", "Zn", "Zn", "Zn", "Zn", "Zn", "Zn", "O", "O", "O", "O", "O", "O", "O", "Zn", "Zn", "Zn", "Zn", "Zn", "Zn", "Zn", "O", "O", "O", "O", "O", "O", "O", "Zn", "Zn", "Zn", "Zn", "Zn", "Zn", "Zn", "O", "O", "O", "O", "O", "O", "O", "Zn", "Zn", "Zn", "Zn", "Zn", "Zn", "Zn", "O", "O", "O", "O", "O", "O", "O", "Zn", "Zn", "Zn", "Zn", "Zn", "Zn", "Zn", "O", "O", "O", "O", "O", "O", "O", "Zn", "Zn", "Zn", "Zn", "Zn", "Zn", "Zn", "O", "O", "O", "O", "O", "O", "O", "Zn", "Zn", "Zn", "Zn", "Zn", "Zn", "Zn", "O", "O", "O", "O", "O", "O", "O", "Ga", "Ga", "Ga", "Ga", "Ga", "Ga", "Ga", "Ni", "Ni", "Ni", "Ni", "Ni", "Ni", "Ni", "Ni", "Ga", "Ga", "Ga", "Ga", "Ga", "Ga", "Ga", "Ga", "Ni", "Ni", "Ni", "Ni", "Ni", "Ni", "Ni", "Ni", "Ga", "Ga", "Ga", "Ga", "Ga", "Ga", "Ga", "Ga", "Ni", "Ni", "Ni", "Ni", "Ni", "Ni", "Ni", "Ni"], "cartesian_positions_angstrom": [[1.528, 3.697, -16.404], [-0.903, 2.298, -16.405], [0.094, 6.151, -16.407], [-7.592, 8.242, -16.408], [-2.304, 4.766, -16.394], [-5.131, 9.665, -16.397], [-1.336, 8.591, -16.42], [-3.697, 7.229, -16.401], [-5.655, 7.722, -14.998], [-4.251, 5.287, -15.0], [-0.366, 4.179, -14.963], [3.426, 3.22, -14.961], [1.021, 1.748, -14.948], [2.016, 5.636, -14.943], [-3.232, 9.169, -14.902], [-1.781, 6.658, -14.9], [-3.805, 7.167, -13.409], [-1.216, 8.658, -13.44], [-7.602, 8.369, -13.409], [0.199, 6.079, -13.409], [-5.224, 9.715, -13.382], [-2.311, 4.661, -13.382], [1.536, 3.668, -13.333], [-0.923, 2.319, -13.333], [-3.225, 9.16, -12.281], [-1.786, 6.669, -12.281], [-1.552, 2.787, -10.886], [1.631, 2.886, -10.886], [0.058, 5.587, -10.846], [0.002, 0.076, -10.847], [-4.942, 8.436, -10.749], [-3.268, 5.536, -10.749], [-1.597, 6.545, -10.108], [-3.234, 9.383, -10.108], [1.596, 1.013, -10.124], [-3.191, 3.691, -10.123], [-1.532, 8.474, -10.64], [3.258, 3.741, -10.114], [0.004, 3.769, -10.115], [-4.799, 6.586, -10.054], [1.605, 0.975, -8.147], [-3.217, 3.716, -8.146], [3.241, 3.749, -8.154], [0.004, 3.746, -8.154], [-4.838, 6.562, -8.068], [-3.247, 9.373, -8.108], [-1.608, 6.535, -8.107], [-1.623, 8.419, -7.521], [-3.225, 5.595, -7.506], [-4.869, 8.442, -7.507], [0.007, 0.015, -7.506], [0.011, 5.617, -7.506], [1.624, 2.828, -7.5], [-1.602, 2.806, -7.499], [-4.863, 8.428, -5.524], [-3.232, 5.604, -5.524], [-1.62, 8.417, -5.53], [-1.612, 2.805, -5.531], [0.007, 5.609, -5.53], [0.001, 0.011, -5.53], [1.621, 2.815, -5.531], [1.618, 0.944, -4.9], [-4.855, 6.549, -4.912], [-3.236, 9.355, -4.907], [-3.234, 3.739, -4.9], [-1.616, 6.549, -4.907], [3.241, 3.743, -4.899], [0.001, 3.745, -4.899], [1.619, 0.935, -2.929], [-4.858, 6.545, -2.929], [-3.239, 9.35, -2.929], [-3.239, 3.74, -2.929], [-1.619, 6.545, -2.929], [3.239, 3.74, -2.929], [0.0, 3.74, -2.929], [-4.858, 8.415, -2.296], [-3.239, 5.61, -2.296], [-1.619, 8.415, -2.296], [-1.619, 2.805, -2.296], [0.0, 5.61, -2.296], [0.0, 0.0, -2.296], [1.619, 2.805, -2.296], [-4.858, 8.415, -0.316], [-3.239, 5.61, -0.316], [-1.619, 8.415, -0.316], [-1.619, 2.805, -0.316], [0.0, 5.61, -0.316], [0.0, 0.0, -0.316], [1.619, 2.805, -0.316], [1.619, 0.935, 0.316], [-4.858, 6.545, 0.316], [-3.239, 9.35, 0.316], [-3.239, 3.74, 0.316], [-1.619, 6.545, 0.316], [3.239, 3.74, 0.316], [0.0, 3.74, 0.316], [1.619, 0.935, 2.296], [-4.858, 6.545, 2.296], [-3.239, 9.35, 2.296], [-3.239, 3.74, 2.296], [-1.619, 6.545, 2.296], [3.239, 3.74, 2.296], [0.0, 3.74, 2.296], [-4.858, 8.415, 2.929], [-3.239, 5.61, 2.929], [-1.619, 8.415, 2.929], [-1.619, 2.805, 2.929], [0.0, 5.61, 2.929], [0.0, 0.0, 2.929], [1.619, 2.805, 2.929], [-4.859, 8.423, 4.902], [-3.242, 5.61, 4.891], [-1.628, 8.416, 4.895], [-1.618, 2.789, 4.895], [0.002, 5.6, 4.891], [-0.003, -0.006, 4.895], [1.63, 2.793, 4.902], [1.609, 0.924, 5.563], [-4.863, 6.547, 5.529], [-3.24, 9.352, 5.57], [-3.236, 3.737, 5.525], [-1.616, 6.541, 5.525], [3.245, 3.731, 5.569], [0.003, 3.727, 5.529], [-3.237, 3.749, 7.479], [-1.603, 6.528, 7.479], [0.009, 3.709, 7.483], [-4.872, 6.554, 7.483], [-6.521, 9.315, 7.527], [3.26, 3.726, 7.536], [-3.232, 9.361, 7.536], [0.02, 5.582, 8.125], [-3.245, 5.626, 8.125], [-4.866, 8.42, 8.152], [1.628, 2.781, 8.152], [-1.629, 2.812, 8.161], [-1.609, 8.389, 8.161], [-3.256, 11.2, 8.302], [0.085, 5.522, 10.063], [-3.26, 5.705, 10.064], [1.675, 2.764, 10.087], [-4.853, 8.462, 10.087], [-1.67, 2.895, 10.102], [-1.554, 8.306, 10.102], [-3.292, 11.176, 10.298], [0.042, 3.647, 10.761], [-4.905, 6.606, 10.762], [-3.316, 3.857, 10.766], [-1.543, 6.398, 10.765], [-6.48, 9.334, 10.841], [3.165, 3.843, 10.847], [-3.173, 9.214, 10.846], [-3.61, 4.292, 12.687], [-1.315, 5.924, 12.685], [-5.083, 6.858, 12.696], [0.169, 3.364, 12.695], [2.819, 4.374, 12.73], [-2.885, 8.648, 12.728], [-6.478, 9.333, 12.781], [-3.188, 6.395, 14.041], [-0.78, 7.795, 14.035], [-1.724, 3.816, 14.037], [0.72, 5.235, 14.041], [-6.959, 7.451, 14.227], [-0.251, 1.443, 14.225], [2.053, 2.778, 14.244], [-4.648, 8.778, 14.242], [-4.069, 10.723, 15.601], [-1.24, 5.813, 15.575], [-3.67, 4.407, 15.575], [-2.638, 8.236, 15.645], [2.59, 4.79, 15.645], [-5.059, 6.814, 15.677], [0.15, 3.404, 15.679], [-6.503, 9.316, 15.771], [-4.538, 8.765, 17.114], [2.098, 2.878, 17.118], [0.659, 5.331, 17.131], [-0.713, 7.7, 17.126], [-7.005, 7.343, 17.126], [-0.367, 1.455, 17.124], [-1.77, 3.923, 17.124], [-3.134, 6.291, 17.13], [-5.081, 6.847, 18.624], [-6.505, 9.314, 18.61], [0.166, 3.367, 18.623], [-1.241, 5.812, 18.656], [-2.64, 8.25, 18.633], [-4.067, 10.723, 18.604], [2.601, 4.781, 18.631], [-3.667, 4.408, 18.654], [-4.581, 8.792, 20.085], [2.101, 2.83, 20.084], [0.684, 5.279, 20.138], [-0.737, 7.751, 20.163], [-7.009, 7.402, 20.149], [-0.319, 1.42, 20.147], [-1.736, 3.87, 20.164], [-3.166, 6.342, 20.14]]}}, {"contact_face": "(110)", "contact_strains_percent": [-0.5, -2.5], "area_angstrom2": 45.4, "formula": "Ga28Ni26O45Zn45", "electron_barrier_eV": -0.25, "hole_barrier_eV": 2.75, "interface_energy_J_per_m2": 1.11, "rough_electron_barrier_at_the_opposite_face_eV": 0.25, "k_mesh": [6, 4, 1], "largest_force_eV_per_angstrom": 0.077, "relaxation_settled": true, "thickest_mixed_layer_angstrom": 0.0, "contact_atoms": 54, "contact_atoms_over_3.6_angstrom_from_the_semiconductors": 40, "structure_from_the_learned_potential": {"lattice_angstrom": [[4.858, 2.805, 0.0], [-6.478, 5.61, 0.0], [0.999, 1.561, 38.272]], "species": ["Ga", "Ga", "Ga", "Ga", "Ni", "Ni", "Ni", "Ni", "Ni", "Ni", "Ni", "Ni", "Ga", "Ga", "Ga", "Ga", "Zn", "Zn", "Zn", "Zn", "Zn", "O", "O", "O", "O", "O", "Zn", "Zn", "Zn", "Zn", "Zn", "O", "O", "O", "O", "O", "Zn", "Zn", "Zn", "Zn", "Zn", "O", "O", "O", "O", "O", "Zn", "Zn", "Zn", "Zn", "Zn", "O", "O", "O", "O", "O", "Zn", "Zn", "Zn", "Zn", "Zn", "O", "O", "O", "O", "O", "Zn", "Zn", "Zn", "Zn", "Zn", "O", "O", "O", "O", "O", "Zn", "Zn", "Zn", "Zn", "Zn", "O", "O", "O", "O", "O", "Zn", "Zn", "Zn", "Zn", "Zn", "O", "O", "O", "O", "O", "Zn", "Zn", "Zn", "Zn", "Zn", "O", "O", "O", "O", "O", "Ga", "Ga", "Ga", "Ga", "Ni", "Ni", "Ni", "Ni", "Ni", "Ni", "Ga", "Ga", "Ga", "Ga", "Ni", "Ga", "Ni", "Ga", "Ni", "Ga", "Ni", "Ga", "Ni", "Ga", "Ni", "Ga", "Ni", "Ga", "Ni", "Ga", "Ni", "Ga", "Ni", "Ga", "Ni", "Ga", "Ni", "Ga"], "cartesian_positions_angstrom": [[-1.518, 2.816, -15.29], [0.894, 4.209, -15.273], [-1.123, 7.717, -15.176], [-3.552, 6.317, -15.177], [3.13, 3.171, -15.312], [-3.744, 3.859, -15.308], [0.7, 1.752, -15.307], [-1.33, 5.266, -15.303], [2.138, 4.932, -13.273], [-0.338, 3.5, -13.208], [-4.768, 5.608, -13.14], [-2.349, 7.025, -13.136], [1.915, 2.474, -13.21], [-0.1, 5.965, -13.208], [-0.52, 1.073, -13.16], [-2.532, 4.559, -13.15], [-1.624, 2.805, -10.951], [-3.274, 5.688, -10.872], [-1.575, 8.356, -10.858], [1.6, 2.858, -10.631], [0.023, 5.591, -10.598], [3.275, 3.748, -10.147], [-3.217, 3.782, -10.145], [-4.882, 6.565, -10.101], [-1.63, 6.53, -10.092], [-0.055, 3.719, -10.068], [3.257, 3.756, -8.154], [-3.218, 3.757, -8.15], [-4.859, 6.54, -8.112], [-1.633, 6.556, -8.102], [-0.018, 3.734, -8.071], [0.01, 5.626, -7.53], [1.633, 2.814, -7.53], [-3.241, 5.611, -7.501], [-0.004, 0.01, -7.504], [-1.633, 2.801, -7.496], [-3.24, 5.611, -5.516], [-1.625, 2.804, -5.512], [0.003, 5.616, -5.537], [-0.002, 0.005, -5.518], [1.624, 2.809, -5.535], [1.62, 0.941, -4.909], [-3.242, 3.743, -4.904], [-1.616, 6.547, -4.911], [3.237, 3.742, -4.904], [0.002, 3.745, -4.918], [1.619, 0.935, -2.929], [-3.239, 3.74, -2.929], [-1.619, 6.545, -2.929], [3.239, 3.74, -2.929], [0.0, 3.74, -2.929], [-3.239, 5.61, -2.296], [-1.619, 2.805, -2.296], [0.0, 5.61, -2.296], [0.0, 0.0, -2.296], [1.619, 2.805, -2.296], [-3.239, 5.61, -0.316], [-1.619, 2.805, -0.316], [0.0, 5.61, -0.316], [0.0, 0.0, -0.316], [1.619, 2.805, -0.316], [1.619, 0.935, 0.316], [-3.239, 3.74, 0.316], [-1.619, 6.545, 0.316], [3.239, 3.74, 0.316], [0.0, 3.74, 0.316], [1.619, 0.935, 2.296], [-3.239, 3.74, 2.296], [-1.619, 6.545, 2.296], [3.239, 3.74, 2.296], [0.0, 3.74, 2.296], [-3.239, 5.61, 2.929], [-1.619, 2.805, 2.929], [0.0, 5.61, 2.929], [0.0, 0.0, 2.929], [1.619, 2.805, 2.929], [-3.232, 5.612, 4.899], [-1.621, 2.791, 4.881], [-0.009, 5.61, 4.881], [-0.004, -0.005, 4.889], [1.628, 2.804, 4.899], [1.615, 0.93, 5.541], [-3.24, 3.729, 5.531], [-1.611, 6.547, 5.57], [3.247, 3.741, 5.57], [-0.008, 3.739, 5.531], [-0.028, 3.742, 7.471], [-3.244, 3.704, 7.47], [3.265, 3.753, 7.53], [-1.588, 6.55, 7.53], [-4.893, 6.518, 7.494], [1.606, 2.812, 8.072], [-3.233, 5.585, 8.071], [-1.634, 8.399, 8.243], [0.026, 5.58, 8.219], [-1.627, 2.833, 8.22], [-3.259, 5.609, 9.989], [1.621, 2.77, 9.99], [0.091, 5.47, 10.167], [-1.686, 2.935, 10.167], [-1.607, 8.409, 10.237], [-4.806, 6.563, 10.654], [3.132, 3.843, 10.691], [-1.572, 6.382, 10.692], [-3.336, 3.816, 10.946], [0.026, 3.6, 10.946], [-1.678, 6.362, 12.618], [3.063, 3.765, 12.618], [0.422, 2.708, 12.639], [-3.915, 4.603, 12.641], [-3.929, 7.071, 12.914], [-6.075, 5.831, 13.011], [1.678, 3.378, 14.579], [-2.708, 5.366, 14.585], [-0.766, 1.955, 14.616], [-0.303, 6.764, 14.622], [-2.95, 2.957, 14.617], [-0.529, 4.371, 14.616], [-2.572, 7.857, 14.857], [-4.961, 6.478, 14.97], [-1.737, 3.664, 16.724], [2.904, 4.031, 16.752], [-3.746, 7.184, 16.936], [-3.955, 4.707, 16.768], [0.686, 5.074, 16.723], [0.482, 2.631, 16.763], [-6.209, 5.763, 16.914], [-1.532, 6.105, 16.756], [-2.753, 5.421, 18.849], [-2.954, 2.966, 18.809], [1.701, 3.319, 18.844], [-4.982, 6.472, 18.955], [-0.322, 6.822, 18.848], [-0.526, 4.37, 18.812], [-0.73, 1.916, 18.844], [-2.547, 7.877, 18.969], [-3.766, 7.172, 21.037], [-3.968, 4.719, 20.921], [0.692, 5.073, 20.887], [0.485, 2.62, 20.912], [-6.194, 5.777, 21.037], [-1.537, 6.122, 20.916], [-1.744, 3.669, 20.885], [2.913, 4.021, 20.918]]}, "structure_relaxed_in_r2scan": {"lattice_angstrom": [[4.858, 2.805, 0.0], [-6.478, 5.61, 0.0], [1.008, 1.559, 38.346]], "species": ["Ga", "Ga", "Ga", "Ga", "Ni", "Ni", "Ni", "Ni", "Ni", "Ni", "Ni", "Ni", "Ga", "Ga", "Ga", "Ga", "Zn", "Zn", "Zn", "Zn", "Zn", "O", "O", "O", "O", "O", "Zn", "Zn", "Zn", "Zn", "Zn", "O", "O", "O", "O", "O", "Zn", "Zn", "Zn", "Zn", "Zn", "O", "O", "O", "O", "O", "Zn", "Zn", "Zn", "Zn", "Zn", "O", "O", "O", "O", "O", "Zn", "Zn", "Zn", "Zn", "Zn", "O", "O", "O", "O", "O", "Zn", "Zn", "Zn", "Zn", "Zn", "O", "O", "O", "O", "O", "Zn", "Zn", "Zn", "Zn", "Zn", "O", "O", "O", "O", "O", "Zn", "Zn", "Zn", "Zn", "Zn", "O", "O", "O", "O", "O", "Zn", "Zn", "Zn", "Zn", "Zn", "O", "O", "O", "O", "O", "Ga", "Ga", "Ga", "Ga", "Ni", "Ni", "Ni", "Ni", "Ni", "Ni", "Ga", "Ga", "Ga", "Ga", "Ni", "Ga", "Ni", "Ga", "Ni", "Ga", "Ni", "Ga", "Ni", "Ga", "Ni", "Ga", "Ni", "Ga", "Ni", "Ga", "Ni", "Ga", "Ni", "Ga", "Ni", "Ga", "Ni", "Ga"], "cartesian_positions_angstrom": [[-1.517, 2.82, -15.395], [0.89, 4.214, -15.36], [-1.125, 7.716, -15.15], [-3.555, 6.328, -15.148], [3.127, 3.177, -15.317], [-3.74, 3.871, -15.3], [0.696, 1.747, -15.294], [-1.34, 5.273, -15.296], [2.15, 4.942, -13.358], [-0.351, 3.495, -13.31], [-4.771, 5.612, -13.109], [-2.347, 7.025, -13.105], [1.903, 2.49, -13.219], [-0.094, 5.95, -13.216], [-0.527, 1.075, -13.164], [-2.535, 4.558, -13.153], [-1.617, 2.806, -10.994], [-3.274, 5.688, -10.888], [-1.571, 8.35, -10.88], [1.611, 2.84, -10.633], [0.017, 5.604, -10.608], [3.277, 3.758, -10.156], [-3.205, 3.771, -10.153], [-4.878, 6.552, -10.091], [-1.635, 6.534, -10.083], [-0.045, 3.722, -10.094], [3.261, 3.761, -8.176], [-3.211, 3.757, -8.172], [-4.858, 6.533, -8.12], [-1.637, 6.559, -8.111], [-0.019, 3.732, -8.107], [0.012, 5.623, -7.535], [1.633, 2.816, -7.533], [-3.241, 5.605, -7.492], [-0.008, 0.011, -7.493], [-1.629, 2.803, -7.493], [-3.239, 5.61, -5.52], [-1.623, 2.805, -5.522], [0.005, 5.615, -5.55], [-0.002, 0.005, -5.522], [1.624, 2.811, -5.549], [1.619, 0.945, -4.905], [-3.242, 3.74, -4.899], [-1.614, 6.545, -4.906], [3.236, 3.741, -4.899], [0.003, 3.745, -4.911], [1.619, 0.935, -2.929], [-3.239, 3.74, -2.929], [-1.619, 6.545, -2.929], [3.239, 3.74, -2.929], [0.0, 3.74, -2.929], [-3.239, 5.61, -2.296], [-1.619, 2.805, -2.296], [0.0, 5.61, -2.296], [0.0, 0.0, -2.296], [1.619, 2.805, -2.296], [-3.239, 5.61, -0.316], [-1.619, 2.805, -0.316], [0.0, 5.61, -0.316], [0.0, 0.0, -0.316], [1.619, 2.805, -0.316], [1.619, 0.935, 0.316], [-3.239, 3.74, 0.316], [-1.619, 6.545, 0.316], [3.239, 3.74, 0.316], [0.0, 3.74, 0.316], [1.619, 0.935, 2.296], [-3.239, 3.74, 2.296], [-1.619, 6.545, 2.296], [3.239, 3.74, 2.296], [0.0, 3.74, 2.296], [-3.239, 5.61, 2.929], [-1.619, 2.805, 2.929], [0.0, 5.61, 2.929], [0.0, 0.0, 2.929], [1.619, 2.805, 2.929], [-3.242, 5.612, 4.913], [-1.624, 2.792, 4.886], [-0.01, 5.607, 4.886], [-0.003, -0.005, 4.901], [1.622, 2.796, 4.913], [1.61, 0.926, 5.544], [-3.244, 3.724, 5.515], [-1.613, 6.541, 5.545], [3.241, 3.743, 5.546], [-0.013, 3.739, 5.516], [-0.041, 3.742, 7.47], [-3.252, 3.695, 7.47], [3.248, 3.758, 7.521], [-1.594, 6.536, 7.52], [-4.902, 6.514, 7.532], [1.594, 2.823, 8.039], [-3.231, 5.57, 8.037], [-1.668, 8.38, 8.192], [0.02, 5.575, 8.211], [-1.634, 2.832, 8.211], [-3.266, 5.613, 9.974], [1.616, 2.77, 9.975], [0.089, 5.484, 10.175], [-1.678, 2.936, 10.175], [-1.647, 8.391, 10.205], [-4.86, 6.537, 10.455], [3.118, 3.845, 10.688], [-1.585, 6.376, 10.688], [-3.333, 3.822, 10.94], [0.031, 3.607, 10.94], [-1.681, 6.403, 12.613], [3.094, 3.749, 12.612], [0.469, 2.667, 12.611], [-3.934, 4.669, 12.61], [-3.896, 7.094, 13.053], [-6.05, 5.849, 13.08], [1.68, 3.378, 14.597], [-2.703, 5.36, 14.592], [-0.756, 1.988, 14.603], [-0.273, 6.764, 14.613], [-2.936, 2.951, 14.522], [-0.522, 4.39, 14.523], [-2.544, 7.873, 14.957], [-4.964, 6.478, 15.079], [-1.731, 3.671, 16.642], [2.923, 4.031, 16.772], [-3.736, 7.193, 17.079], [-3.95, 4.71, 16.79], [0.7, 5.068, 16.64], [0.486, 2.625, 16.788], [-6.199, 5.752, 17.091], [-1.524, 6.111, 16.775], [-2.74, 5.414, 18.902], [-2.945, 2.969, 18.738], [1.702, 3.329, 18.891], [-4.966, 6.476, 19.062], [-0.317, 6.821, 18.907], [-0.521, 4.37, 18.739], [-0.722, 1.917, 18.906], [-2.548, 7.875, 19.081], [-3.756, 7.163, 21.141], [-3.956, 4.71, 20.993], [0.698, 5.078, 20.762], [0.494, 2.631, 20.976], [-6.19, 5.783, 21.131], [-1.524, 6.115, 20.984], [-1.735, 3.662, 20.78], [2.909, 4.024, 20.991]]}}, {"contact_face": "(210)", "contact_strains_percent": [0.7, -2.5], "area_angstrom2": 36.3, "formula": "Ga20Ni18O36Zn36", "electron_barrier_eV": 0.06, "hole_barrier_eV": 2.44, "interface_energy_J_per_m2": 1.29, "rough_electron_barrier_at_the_opposite_face_eV": 0.12, "k_mesh": [6, 4, 1], "largest_force_eV_per_angstrom": 0.068, "relaxation_settled": true, "thickest_mixed_layer_angstrom": 0.0, "contact_atoms": 38, "contact_atoms_over_3.6_angstrom_from_the_semiconductors": 26, "structure_from_the_learned_potential": {"lattice_angstrom": [[4.858, 2.805, 0.0], [-3.239, 5.61, 0.0], [-0.126, 0.999, 37.013]], "species": ["Ni", "Ni", "Ga", "Ga", "Ni", "Ni", "Ga", "Ga", "Ni", "Ni", "Ga", "Ga", "Zn", "Zn", "O", "O", "O", "O", "Zn", "Zn", "Zn", "Zn", "O", "O", "O", "O", "Zn", "Zn", "Zn", "Zn", "Zn", "Zn", "O", "O", "O", "O", "Zn", "Zn", "Zn", "Zn", "O", "O", "O", "O", "Zn", "Zn", "Zn", "Zn", "O", "O", "O", "O", "Zn", "Zn", "Zn", "Zn", "O", "O", "O", "O", "Zn", "Zn", "Zn", "Zn", "O", "O", "O", "O", "Zn", "Zn", "Zn", "Zn", "O", "O", "O", "O", "Zn", "Zn", "Zn", "Zn", "O", "O", "O", "O", "Ga", "Ga", "Ga", "Ni", "Ni", "Ga", "Ni", "Ni", "Ga", "Ga", "Ni", "Ni", "Ga", "Ga", "Ni", "Ni", "Ga", "Ga", "Ni", "Ni", "Ga", "Ga", "Ni", "Ni", "Ga", "Ga"], "cartesian_positions_angstrom": [[1.316, 3.35, -15.86], [-1.107, 1.942, -15.847], [-0.857, 4.352, -15.299], [1.532, 5.742, -15.297], [-0.687, 6.803, -14.795], [-3.092, 5.368, -14.856], [0.433, 2.1, -13.736], [2.847, 3.492, -13.752], [-1.759, 3.062, -13.431], [0.673, 4.524, -13.25], [0.927, 6.927, -12.845], [-1.563, 5.448, -12.882], [1.612, 2.845, -10.775], [-1.629, 2.818, -10.92], [-1.616, 6.581, -10.129], [1.65, 6.526, -10.043], [3.24, 3.767, -10.164], [-0.015, 3.718, -10.116], [-0.005, -0.011, -10.728], [0.043, 5.586, -10.727], [3.244, 3.76, -8.152], [-0.004, 3.736, -8.119], [-3.237, 5.627, -7.528], [-0.005, 5.61, -7.513], [3.255, 5.604, -7.492], [1.634, 2.822, -7.529], [1.636, 6.54, -8.072], [-1.611, 6.56, -8.117], [-1.614, 2.804, -5.508], [-0.002, 5.611, -5.522], [-0.0, 0.007, -5.534], [1.624, 2.81, -5.535], [1.62, 6.553, -4.915], [1.618, 0.941, -4.916], [3.24, 3.738, -4.91], [0.008, 3.742, -4.91], [1.619, 6.545, -2.929], [1.619, 0.935, -2.929], [3.239, 3.74, -2.929], [0.0, 3.74, -2.929], [-1.619, 2.805, -2.296], [0.0, 5.61, -2.296], [0.0, 0.0, -2.296], [1.619, 2.805, -2.296], [-1.619, 2.805, -0.316], [0.0, 5.61, -0.316], [0.0, 0.0, -0.316], [1.619, 2.805, -0.316], [1.619, 6.545, 0.316], [1.619, 0.935, 0.316], [3.239, 3.74, 0.316], [0.0, 3.74, 0.316], [1.619, 6.545, 2.296], [1.619, 0.935, 2.296], [3.239, 3.74, 2.296], [0.0, 3.74, 2.296], [-1.619, 2.805, 2.929], [0.0, 5.61, 2.929], [0.0, 0.0, 2.929], [1.619, 2.805, 2.929], [-1.621, 2.791, 4.897], [-0.01, 5.617, 4.91], [0.004, -0.003, 4.898], [1.619, 2.795, 4.893], [1.626, 6.543, 5.532], [1.608, 0.94, 5.567], [3.236, 3.727, 5.545], [-0.0, 3.735, 5.52], [0.022, 3.729, 7.476], [3.229, 3.688, 7.506], [1.65, 6.546, 7.496], [1.573, 0.957, 7.545], [0.001, 5.612, 8.05], [-1.589, 2.773, 8.124], [1.606, 2.828, 8.228], [1.597, 8.389, 8.204], [-0.067, 5.686, 9.975], [-1.521, 2.681, 10.051], [1.592, 2.808, 10.23], [1.642, 8.382, 10.199], [1.606, 0.94, 10.65], [1.673, 6.401, 10.637], [-0.074, 3.832, 10.795], [3.241, 3.709, 10.937], [1.761, 6.129, 12.514], [-0.52, 4.48, 12.549], [3.293, 3.545, 12.939], [-2.611, 5.372, 13.536], [-0.24, 6.754, 13.538], [0.857, 2.108, 13.76], [1.225, 4.443, 14.222], [-1.344, 2.968, 14.228], [1.382, 6.809, 15.298], [-1.005, 5.342, 15.311], [0.033, 0.794, 15.898], [2.408, 2.169, 15.898], [0.234, 3.194, 16.311], [2.683, 4.565, 16.28], [-1.91, 4.088, 17.237], [0.534, 5.498, 17.239], [1.566, 0.892, 17.815], [3.986, 2.3, 17.8], [-0.646, 1.911, 18.286], [1.786, 3.318, 18.282], [-0.359, 4.218, 19.171], [2.076, 5.622, 19.171], [-2.558, 5.225, 19.748], [-0.119, 6.618, 19.765], [0.908, 2.043, 20.286], [3.324, 3.438, 20.286]]}, "structure_relaxed_in_r2scan": {"lattice_angstrom": [[4.858, 2.805, 0.0], [-3.239, 5.61, 0.0], [-0.045, 0.989, 37.018]], "species": ["Ni", "Ni", "Ga", "Ga", "Ni", "Ni", "Ga", "Ga", "Ni", "Ni", "Ga", "Ga", "Zn", "Zn", "O", "O", "O", "O", "Zn", "Zn", "Zn", "Zn", "O", "O", "O", "O", "Zn", "Zn", "Zn", "Zn", "Zn", "Zn", "O", "O", "O", "O", "Zn", "Zn", "Zn", "Zn", "O", "O", "O", "O", "Zn", "Zn", "Zn", "Zn", "O", "O", "O", "O", "Zn", "Zn", "Zn", "Zn", "O", "O", "O", "O", "Zn", "Zn", "Zn", "Zn", "O", "O", "O", "O", "Zn", "Zn", "Zn", "Zn", "O", "O", "O", "O", "Zn", "Zn", "Zn", "Zn", "O", "O", "O", "O", "Ga", "Ga", "Ga", "Ni", "Ni", "Ga", "Ni", "Ni", "Ga", "Ga", "Ni", "Ni", "Ga", "Ga", "Ni", "Ni", "Ga", "Ga", "Ni", "Ni", "Ga", "Ga", "Ni", "Ni", "Ga", "Ga"], "cartesian_positions_angstrom": [[1.254, 3.344, -15.919], [-1.184, 1.904, -15.876], [-0.902, 4.289, -15.263], [1.488, 5.685, -15.25], [-0.745, 6.742, -14.767], [-3.13, 5.315, -14.867], [0.404, 2.032, -13.861], [2.811, 3.383, -13.812], [-1.76, 2.911, -13.405], [0.668, 4.401, -13.137], [0.942, 6.839, -12.882], [-1.598, 5.294, -12.889], [1.615, 2.901, -10.833], [-1.612, 2.84, -10.878], [-1.607, 6.634, -10.158], [1.655, 6.536, -10.038], [3.269, 3.774, -10.179], [-0.004, 3.754, -10.104], [0.021, -0.003, -10.779], [0.039, 5.619, -10.749], [3.255, 3.768, -8.181], [0.006, 3.755, -8.126], [-3.225, 5.645, -7.527], [-0.008, 5.63, -7.512], [3.262, 5.612, -7.493], [1.644, 2.838, -7.525], [1.64, 6.556, -8.083], [-1.608, 6.584, -8.16], [-1.609, 2.809, -5.518], [-0.0, 5.622, -5.53], [0.007, 0.017, -5.543], [1.631, 2.818, -5.543], [1.626, 6.559, -4.914], [1.623, 0.951, -4.909], [3.247, 3.745, -4.904], [0.012, 3.752, -4.908], [1.619, 6.545, -2.929], [1.619, 0.935, -2.929], [3.239, 3.74, -2.929], [0.0, 3.74, -2.929], [-1.619, 2.805, -2.296], [0.0, 5.61, -2.296], [0.0, 0.0, -2.296], [1.619, 2.805, -2.296], [-1.619, 2.805, -0.316], [0.0, 5.61, -0.316], [0.0, 0.0, -0.316], [1.619, 2.805, -0.316], [1.619, 6.545, 0.316], [1.619, 0.935, 0.316], [3.239, 3.74, 0.316], [0.0, 3.74, 0.316], [1.619, 6.545, 2.296], [1.619, 0.935, 2.296], [3.239, 3.74, 2.296], [0.0, 3.74, 2.296], [-1.619, 2.805, 2.929], [0.0, 5.61, 2.929], [0.0, 0.0, 2.929], [1.619, 2.805, 2.929], [-1.626, 2.798, 4.898], [-0.02, 5.631, 4.916], [0.003, 0.008, 4.903], [1.614, 2.802, 4.897], [1.622, 6.551, 5.519], [1.6, 0.951, 5.574], [3.232, 3.735, 5.535], [-0.006, 3.745, 5.504], [0.007, 3.748, 7.465], [3.219, 3.705, 7.502], [1.643, 6.557, 7.488], [1.558, 0.979, 7.573], [-0.007, 5.627, 8.03], [-1.597, 2.788, 8.114], [1.591, 2.86, 8.21], [1.577, 8.394, 8.188], [-0.064, 5.708, 9.962], [-1.525, 2.712, 10.047], [1.572, 2.839, 10.228], [1.621, 8.388, 10.2], [1.587, 0.964, 10.552], [1.667, 6.415, 10.643], [-0.088, 3.866, 10.799], [3.228, 3.732, 10.908], [1.735, 6.167, 12.526], [-0.544, 4.545, 12.553], [3.276, 3.581, 12.905], [-2.636, 5.415, 13.565], [-0.258, 6.807, 13.584], [0.84, 2.141, 13.778], [1.206, 4.472, 14.234], [-1.365, 2.992, 14.197], [1.406, 6.766, 15.338], [-0.976, 5.306, 15.33], [0.082, 0.725, 15.945], [2.432, 2.124, 15.93], [0.24, 3.158, 16.294], [2.714, 4.543, 16.258], [-1.898, 4.084, 17.276], [0.562, 5.446, 17.277], [1.605, 0.843, 17.868], [4.01, 2.253, 17.846], [-0.614, 1.878, 18.255], [1.809, 3.264, 18.24], [-0.339, 4.167, 19.178], [2.114, 5.575, 19.159], [-2.533, 5.173, 19.8], [-0.082, 6.57, 19.826], [0.94, 2.002, 20.297], [3.344, 3.387, 20.296]]}}], "notes_on_the_results": {"notes": ["at electron barriers under 0.37 eV the Fermi level is inside r²SCAN's own conduction band, whose electrons may hold the barrier up", "the search could add or remove atoms at the chemical potentials given, as if from a reservoir, and the interface energy includes what that gained; had the two crystals been their only source, with pure elements left over, the same cells would give 1.30 J/m², or less if those elements reacted in turn"]}, "run_times": ["structure search with the learned potential PET-MAD, 4 runs (110 to 199 atoms): 712 to 998 s each on 16 vCPUs (AMD EPYC).", "r²SCAN relaxation in our DFT code, 3 runs (110 to 199 atoms): 135 to 414 s each on 16 vCPUs (AMD EPYC).", "r²SCAN single point in our DFT code (199 atoms): 1,368 s on 16 vCPUs (AMD EPYC).", "r²SCAN single point in our DFT code, 2 runs (110 to 144 atoms): 198 to 296 s each on 16 vCPUs (AMD EPYC)."]}